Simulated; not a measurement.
{"formula": "FeTcF6", "space_group": "P-1", "property": "magnetic ground state among collinear orders", "method": {"name": "r²SCAN+U (U = 2.5 eV on Fe)", "program": "dft", "known_error": "On oxides and halides with a U in our tests, it told rightly whether a magnet has a net moment or is an antiferromagnet in 158 of 184, missed measured ordered moments by 0.3 μB on average, and gave an order to 10 of 11 that really have none. Its competing phases and elements may have used any of our builds. Put on one zero, their energies agreed within 0.13 meV per atom in nine of ten, but about one magnetic run in fifty ended in another state."}, "notes": ["The moments are spins alone, and a site's is that within a sphere whose radius is about 0.4 of its atom's shortest bond. That holds only a third to three quarters of a 4d or 5d ion's spin.", "A label such as F2 counts that element's sites, in the structure's order.", "With a U, an order of the d orbitals can distort a crystal far more than it really does."], "caution": "Some of these results are doubtful; see the notes after them.", "structure": {"cell": {"a": 5.028, "b": 5.075, "c": 5.522, "alpha": 63.56, "beta": 63.07, "gamma": 60.92}, "sites": [["Fe", "1a", 0, 0, 0], ["Tc", "1h", 0.5, 0.5, 0.5], ["F", "2i", 0.1212, 0.392, 0.7459], ["F", "2i", 0.2533, 0.8706, 0.2648], ["F", "2i", 0.4009, 0.7428, 0.7389]], "relaxed_in": "r²SCAN+U (U = 2.5 eV on Fe)", "starting_structure": "a calculated one, made by putting other elements into a structure from the Materials Project or the Crystallography Open Database and relaxing it with the learned potential PET-OMat"}, "values": {"magnetic_order": "ferrimagnetic", "kind_of_order_is_decided_in_this_method": true, "net_moment_μB_per_formula_unit": 1.0, "magnetisation_T": 0.11, "site_moments_μB": {"Fe": 3.48, "Tc": -1.71, "F2": -0.04, "F1": -0.04, "F3": -0.05}, "list_of_orders": [{"order": "the ground state's order (spins opposed in all of the Fe–Tc pairs at 3.77 Å, all at 3.79 Å and none of the Fe–Fe pairs at 5.09 Å)", "energy_meV_per_magnetic_atom": -26}, {"order": "spins opposed in all of the Fe–Tc pairs at 3.77 Å, half at 3.79 Å and all of the Fe–Fe pairs at 5.09 Å", "energy_meV_per_magnetic_atom": -22}, {"order": "spins opposed in none of the Fe–Tc pairs at 3.77 Å, all at 3.79 Å and all of the Fe–Fe pairs at 5.09 Å", "energy_meV_per_magnetic_atom": -16.1}, {"order": "parallel spins", "energy_meV_per_magnetic_atom": 0}]}, "ground_state": {"method": "r²SCAN+U", "program": "dft", "energy_above_hull_meV_per_atom": 0}, "notes_on_the_results": {"notes": ["By their coarse meshes of k-points, the list's energies can be several meV off.", "The crystal's relaxation began in space group R-3 with 8 atoms in the primitive cell, and didn't keep that symmetry.", "Spins are opposed in all of the Fe–Tc pairs at 3.76 Å and in none of the Fe–Fe pairs at 5.03 Å. The pairs that F bridges at over 140° are Fe–F–Tc at 3.77 Å (141°), all opposed.", "This is the lowest state found from 13 collinear starts. The list's distances and energies, per Fe or Tc atom, are from rougher runs with fewer k-points, on the structure relaxed from parallel spins. With the two compared states relaxed and with the full k-points, this state lies 29 meV per Fe or Tc atom below parallel spins. The list leaves out further states, from −15.9 up.", "The electrons with a U may settle in several states, and this is the lowest that a search found in this cell. The orbitals with a U have less symmetry than the starting structure, and the atoms were free to follow. A run that starts from free atoms' orbitals, with high parallel spins, ends instead in another insulating state. That lies 7 meV per atom above the lowest state that a search of the orbitals finds, with both on a starting guess that a learned potential had relaxed and DFT hadn't.", "The crystal has moments on Tc, which has no U, and in our tests on such compounds the gap in r²SCAN+U was typically a third of HSE06's."]}}